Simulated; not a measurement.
{"property": "binding energies and charge levels of a defect pair", "host": "zinc-blende ZnSe", "formula": "ZnSe", "space_group": "F-43m", "defect": "Li on a site of Zn next to a vacancy of Zn", "symbol": "Li_Zn–v_Zn", "method": "The defects' values and the gaps are calculated by DFT, and not measured. The main ones are the hybrid HSE06's, with r²SCAN's beside them where those were obtained. The program is the DFT code (and for some runs version 0.2.0), a plane-wave PAW code, at 420 eV, with one mean-value k-point in each supercell. In every functional the cell is held at r²SCAN's lattice, and the host's sites and the distances between them are r²SCAN's. At each charge r²SCAN relaxed many starts in the small cell (sites, bonds made or broken, spins and random moves), and the best of those in the main cell. HSE06 then relaxed the best few at the charges that might be stable, with further starts where a carrier might settle on one atom. Charged cells have Kumagai and Oba's correction (Phys. Rev. B 89, 195205), by our own code, with the static permittivity. Band edges are the perfect crystal's in the same functional, a hybrid's from a coarse mesh plus r²SCAN's change to a fine one, and they aren't shifted to the measured gap. As a check of the size, r²SCAN's lowest structures were relaxed again in the large cell. There is no spin–orbit coupling, dispersion term or vibrational energy. Each run's spin is collinear and fixed. Open shells with no net spin were tried only on dangling bonds in a covalent crystal, or where some moments had turned over by themselves. Holes on separate anions were mostly tried only with parallel spins, so their net spin is undecided.", "known_error": "Against 60 measured levels of pairs, most of them in Si and none a deep one in an oxide, this method's HSE06 missed by 0.09 eV on average and by at most 0.42, so close levels or spins may be in the wrong order, and 14 of the 60 came out metastable or at or beyond a band's edge. Against 18 measured binding energies HSE06 missed by 0.21 eV on average and by at most 0.74, nearly always binding too strongly. Other functionals' values weren't checked against measurements. Levels in wide-gap oxides and nitrides are probably less sure, since they move with the share of exact exchange. The large cell moved about 95% of r²SCAN's levels and bindings by 0.09 eV or less, though it tends to move a layered host's further. Searching 61 defects again, with three times the random moves, found a lower state in HSE06 for 5 of them, by 0.2 to 0.5 eV, and at 7 of 183 stable charges.", "definitions": "The two parts are nearest neighbours of their kinds of site, and an interstitial lies beside its partner or on an atom beside it. A binding energy is the separate parts' energy less the pair's, so it's positive where they attract. At a fixed charge the parts share it in the cheapest way that their counted states allow, which may leave a hole (h⁺) or an electron (e⁻) to the crystal. At a given Fermi level each has its own stable charge, and electrons come and go at that level. A neutral defect is the lowest of its neutral state and its charged ones with their carriers given to the crystal, at the band's edge or self-trapped. Each charge has the lowest sites, shape and spin that were found for it, so a level may join states on unlike sites. Levels are thermodynamic. Stable charges, structures and unlabelled values are HSE06's. A level at or just beyond an edge is of a localised state, and may lie inside the real gap, above all where HSE06's is too narrow. Another functional's values are for the same charges, from its own valence band, and may lie outside its own gap. They're left out where no such state was obtained in it, or its lowest isn't counted. A state isn't counted if a carrier has over 30% of its weight spread on the far half of the atoms, so shallow, hydrogen-like levels are missing, and such a donor or acceptor shows as charged across the gap. Nor is one in which the host breaks down at an extreme charge, by joining its anions with more holes than the parts bring or by further atoms leaving their sites, though most that have a milder charge's shape do count, as do most pairs with v_O at +2. Such states weren't searched in full. A state's energy is its cell's less the perfect cell's, with its electrons exchanged at the valence band's top and no reservoir for its atoms. Its nearest atoms are in Å from its middle. An atom's moment is the spin in its share of the cell, which can be a neighbour's dangling bond's. A small v is a vacancy.", "notes_with_values_in_HSE06_unless_they_name_another_method": ["Some of these results are doubtful; see the notes after them."], "band_gap_eV": {"HSE06": 2.42, "r2SCAN": 1.87}, "binding_energies": {"at_fixed_charge": [{"reaction": "Li_Zn(-1) + v_Zn(+1) → Li_Zn–v_Zn(0)", "binding_eV": {"HSE06": 0.65}}, {"reaction": "Li_Zn(-1) + v_Zn(0) → Li_Zn–v_Zn(-1)", "binding_eV": {"HSE06": 0.38, "r2SCAN": 0.09, "r2SCAN_in_the_large_cell": 0.12}}, {"reaction": "Li_Zn(-1) + v_Zn(-1) → Li_Zn–v_Zn(-2)", "binding_eV": {"HSE06": -0.17, "r2SCAN": -0.28, "r2SCAN_in_the_large_cell": -0.27}}, {"reaction": "Li_Zn(-1) + v_Zn(-2) → Li_Zn–v_Zn(-3)", "binding_eV": {"HSE06": -0.85, "r2SCAN": -0.84, "r2SCAN_in_the_large_cell": -0.84}}], "by_fermi_level_in_HSE06": [{"fermi_level": "the valence band's top", "reaction": "Li_Zn(-1) + v_Zn(+1) → Li_Zn–v_Zn(0)", "binding_eV": {"HSE06": 0.65}}, {"fermi_level": "mid-gap", "reaction": "Li_Zn(-1) + v_Zn(-2) → Li_Zn–v_Zn(-2) + e⁻", "binding_eV": {"HSE06": -0.71}}, {"fermi_level": "the conduction band's bottom", "reaction": "Li_Zn(-1) + v_Zn(-2) → Li_Zn–v_Zn(-3)", "binding_eV": {"HSE06": -0.85}}], "between_neutral_defects_in_HSE06": {"binding_eV": {"HSE06": 0.7}, "with_their_carriers_in_the_crystal": ["Li_Zn(-1)"]}, "further_apart_in_r2SCAN": {"charge": -3, "about": "Some pairings beyond nearest neighbours, on the nearest pair's kinds of site, each relaxed once at its spin, with no search. A negative energy means that it's bound more strongly.", "pairings": [{"sites_apart_Å": 5.67, "energy_above_the_nearest_pair_eV": {"r2SCAN": -0.3}}]}}, "stable_charges_in_HSE06": [0, -1, -2, -3], "charge_transition_levels": [{"transition": "(0/-1)", "above_valence_band_eV": {"HSE06": 0.32}, "below_conduction_band_in_HSE06_eV": 2.09}, {"transition": "(-1/-2)", "above_valence_band_eV": {"HSE06": 1.15, "r2SCAN": 0.58, "r2SCAN_in_the_large_cell": 0.58}, "below_conduction_band_in_HSE06_eV": 1.27}, {"transition": "(-2/-3)", "above_valence_band_eV": {"HSE06": 1.36, "r2SCAN": 1.03, "r2SCAN_in_the_large_cell": 1.02}, "below_conduction_band_in_HSE06_eV": 1.06}], "parts_alone": {"Li_Zn": {"stable_charges_in_HSE06": [-1], "charge_transition_levels": []}, "v_Zn": {"stable_charges_in_HSE06": [1, 0, -1, -2], "charge_transition_levels": [{"transition": "(+1/0)", "above_valence_band_eV": {"HSE06": 0.05, "r2SCAN": -0.33}, "below_conduction_band_in_HSE06_eV": 2.36}, {"transition": "(0/-1)", "above_valence_band_eV": {"HSE06": 0.6, "r2SCAN": 0.21, "r2SCAN_in_the_large_cell": 0.19}, "below_conduction_band_in_HSE06_eV": 1.82}, {"transition": "(-1/-2)", "above_valence_band_eV": {"HSE06": 0.67, "r2SCAN": 0.47, "r2SCAN_in_the_large_cell": 0.45}, "below_conduction_band_in_HSE06_eV": 1.75}]}}, "states": [{"method": "HSE06", "charge": 2, "stable_for_fermi_levels_eV": null, "net_spin_μB": 3, "structure": "One Li lies 0.68 Å from a 4-fold site of Zn, with 4 Se at 2.43 to 2.55 Å. A 4-fold site of Zn is empty, 3.77 Å from the Li. Of the host's other atoms, these have drawn together: Se–Se from 4.01 to 2.41 Å. Of the host's other atoms, these have drawn apart: Se–Zn from 2.45 to 3.75 Å and Se–Zn from 2.45 to 3.76 Å. Its largest moments, in μB, are 0.52 on Se, 0.51 on Se, 0.48 on Se and 0.45 on Se.", "energy_eV": {"HSE06": 6438.571}, "of_which_Kumagai_Oba_correction_eV": 0.258}, {"method": "HSE06", "charge": 1, "stable_for_fermi_levels_eV": null, "net_spin_μB": 2, "structure": "One Li lies on a 4-fold site of Zn, with 3 Se at 2.42 to 2.45 Å. A 4-fold site of Zn is empty, 3.99 Å from the Li. Of the host's other atoms, these have drawn together: Se–Se from 4.01 to 2.41 Å. Of the host's other atoms, these have drawn apart: Zn–Se from 2.45 to 3.69 Å. Its largest moments, in μB, are 0.70 on Se and 0.62 on Se.", "energy_eV": {"HSE06": 6437.512}, "of_which_Kumagai_Oba_correction_eV": 0.018}, {"method": "HSE06", "charge": 0, "stable_for_fermi_levels_eV": [0.0, 0.32], "net_spin_μB": 1, "structure": "One Li lies on a 4-fold site of Zn, with 3 Se at 2.42 to 2.47 Å. A 4-fold site of Zn is empty, 3.94 Å from the Li. Of the host's other atoms, these have drawn together: Se–Se from 4.01 to 2.41 Å. Of the host's other atoms, these have drawn apart: Zn–Se from 2.45 to 3.69 Å. Its largest moments, in μB, are 0.65 on Se.", "energy_eV": {"HSE06": 6437.453}, "of_which_Kumagai_Oba_correction_eV": 0, "nearest_atoms": ["Li -0.04 -1.40 -1.38", "Se 1.50 2.26 2.18", "Se 1.55 0.56 0.49", "Se -1.35 0.09 2.67", "Se -1.40 -2.83 0.01", "Se -1.37 -0.01 -2.86", "Se 1.43 -2.79 -2.80", "Se -1.51 2.89 -0.13"], "next_state_found": {"method": "HSE06", "higher_by_eV": {"HSE06": 0.05}, "net_spin_μB": 1, "structure": "One Se lies between the sites, with 2 Se at 2.37 to 3.00 Å and 1 Zn at 2.63 Å. One Li lies on a 4-fold site of Zn, with 3 Se at 2.43 to 2.48 Å. A 4-fold site of Zn is empty, 1.30 Å from the Se and 3.89 Å from the Li. A 4-fold site of Se is empty, 1.52 Å from the Se and 2.38 Å from the Li. The two empty sites are 2.45 Å apart. Those two atoms are 3.16 Å apart. Its largest moments, in μB, are 0.41 on Se and 0.38 on Se."}}, {"method": "HSE06", "charge": -1, "stable_for_fermi_levels_eV": [0.32, 1.15], "net_spin_μB": 0, "structure": "One Li lies on a 4-fold site of Zn, with 3 Se at 2.42 to 2.49 Å. A 4-fold site of Zn is empty, 3.91 Å from the Li. Of the host's other atoms, these have drawn together: Se–Se from 4.01 to 2.40 Å. Of the host's other atoms, these have drawn apart: Zn–Se from 2.45 to 3.69 Å.", "energy_eV": {"HSE06": 6437.774}, "of_which_Kumagai_Oba_correction_eV": 0.209, "nearest_atoms": ["Li -0.04 -1.38 -1.38", "Se 1.55 2.22 2.22", "Se 1.59 0.52 0.52", "Se -1.32 0.03 2.71", "Se -1.32 2.71 0.03", "Se -1.38 0.01 -2.85", "Se -1.38 -2.85 0.01", "Se 1.44 -2.80 -2.80"], "next_state_found": {"method": "HSE06", "higher_by_eV": {"HSE06": 0.09}, "net_spin_μB": 0, "structure": "One Li lies between the sites, with 5 Se at 2.57 to 2.76 Å and 2 Zn at 2.94 to 2.95 Å. A 4-fold site of Zn is empty, 2.21 Å from the Li. A 4-fold site of Zn is empty, 2.14 Å from the Li. The two empty sites are 4.01 Å apart. Of the host's other atoms, these have drawn together: Se–Se from 4.01 to 2.40 Å. Of the host's other atoms, these have drawn apart: Zn–Se from 2.45 to 3.69 Å."}}, {"method": "HSE06", "charge": -2, "stable_for_fermi_levels_eV": [1.15, 1.36], "net_spin_μB": 1, "structure": "One Li lies on a 4-fold site of Zn, with 4 Se at 2.43 to 2.51 Å. A 4-fold site of Zn is empty, 3.97 Å from the Li. Its largest moments, in μB, are 0.73 on Se.", "energy_eV": {"HSE06": 6438.922}, "of_which_Kumagai_Oba_correction_eV": 0.641, "nearest_atoms": ["Li 1.40 -0.07 1.40", "Se -2.68 1.42 -2.67", "Se -2.69 -1.24 -0.06", "Se -0.05 -1.24 -2.69", "Se 2.86 -1.39 -0.02", "Se -0.02 -1.39 2.86", "Se 2.79 1.47 2.79", "Se 0.05 1.55 0.05"], "next_state_found": {"method": "HSE06", "higher_by_eV": {"HSE06": 0.23}, "net_spin_μB": 1, "structure": "One Li lies between the sites, with 5 Se at 2.48 to 2.75 Å and 2 Zn at 2.89 Å. A 4-fold site of Zn is empty, 2.22 Å from the Li. A 4-fold site of Zn is empty, 2.21 Å from the Li. The two empty sites are 4.01 Å apart. Its largest moments, in μB, are 0.76 on Se."}}, {"method": "HSE06", "charge": -3, "stable_for_fermi_levels_eV": [1.36, 2.42], "net_spin_μB": 0, "structure": "One Li lies on a 4-fold site of Zn, with 4 Se at 2.41 to 2.50 Å. A 4-fold site of Zn is empty, 3.88 Å from the Li.", "energy_eV": {"HSE06": 6440.279}, "of_which_Kumagai_Oba_correction_eV": 1.337, "nearest_atoms": ["Li -1.37 -0.04 1.37", "Se 0.08 -1.29 -0.09", "Se 2.70 -1.28 -2.70", "Se 0.03 1.37 -2.70", "Se 2.70 1.37 -0.04", "Se -0.04 1.46 2.86", "Se -2.86 -1.37 2.87", "Se -2.86 1.46 0.03"]}], "search": {"charges_tried": [-5, -4, -3, -2, -1, 0, 1, 2, 3], "r2SCAN_relaxations_in_the_small_cell": 572, "r2SCAN_relaxations_in_the_main_cell": 66, "HSE06_relaxations": 33}, "host_crystal": {"lattice": "relaxed in r²SCAN", "primitive_cell_Å": ["2.8330 -2.8330 0.0000", "-2.8330 0.0000 -2.8330", "2.8330 2.8330 0.0000"], "atoms_Å": ["Zn 0.0000 0.0000 0.0000", "Se 1.4165 -1.4165 -1.4165"], "static_permittivity_in_r2SCAN_xx_yy_zz": [9.5, 9.5, 9.5], "supercells": {"small": {"atoms": 64, "nearest_image_Å": 11.3}, "main": {"atoms": 216, "nearest_image_Å": 17.0, "matrix": [[-3, 0, 3], [-3, 0, -3], [-3, -6, -3]], "k_point": [0.23, -0.23, -0.25]}, "large": {"atoms": 440, "nearest_image_Å": 23.7}}}, "notes_on_the_results": {"notes_with_values_in_HSE06_unless_they_name_another_method": ["In r²SCAN, at some Fermi levels, the atoms of Li_Zn–v_Zn are lower as another defect of charge +1, which isn't counted. There: One Se lies 0.56 Å from a 4-fold site of Zn, with 3 Se at 2.56 to 2.59 Å. One Li lies on a 4-fold site of Zn, with 3 Se at 2.43 to 2.44 Å. A 4-fold site of Se is empty, 3.01 Å from the Se and 2.56 Å from the Li. Those two atoms are 4.53 Å apart.", "Li_Zn–v_Zn(+1) has a state in which atoms of the host have joined or left their sites to take the further holes, which isn't counted. It would lie under the less positive charges for a Fermi level below 0.49 eV.", "Li_Zn–v_Zn(+3) has a state in which atoms of the host have joined or left their sites to take the further holes, which isn't counted. It would lie under the less positive charges for a Fermi level below 0.19 eV.", "v_Zn(+1) has more bonds between the host's anions than at -2, so its further holes may be held by the rearranged host as much as by the defect.", "v_Zn(+2) has a state in which atoms of the host have joined or left their sites to take the further holes, which isn't counted. It would lie under the less positive charges for a Fermi level below 0.29 eV."]}, "run_times": ["search of many r²SCAN relaxations, four at a time, in the small cell, 14 runs (63 to 64 atoms): 1,203 to 3,480 s each on 16 vCPUs (AMD EPYC).", "r²SCAN relaxation, in the main cell: 73 s on 32 vCPUs (AMD EPYC).", "r²SCAN relaxation, in the main cell, 67 runs: 6 to 21 s each on one H100.", "HSE06 band edges, in the primitive cell (2 atoms): 11 s on 32 vCPUs (AMD EPYC).", "r²SCAN band edges, in the primitive cell, 2 runs (2 atoms): 5 to 31 s each on 32 vCPUs (AMD EPYC).", "HSE06 relaxation, in the main cell, 34 runs: 16 to 111 s each on one H100.", "r²SCAN relaxation, in the large cell, 6 runs: 13 to 35 s each on one H100."]}